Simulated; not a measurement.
{"material": "Ge/Si₀.₈₄₃₇₅Ge₀.₁₅₆₂₅ on Si₀.₂₅Ge₀.₇₅(001)", "family": "junctions of silicon, germanium and tin", "design": {"substrate": "Si0.25Ge0.75", "face": "001", "first": "Ge", "second": "Si0.84375Ge0.15625"}, "junction": "Ge/Si₀.₈₄₃₇₅Ge₀.₁₅₆₂₅ on Si₀.₂₅Ge₀.₇₅(001)", "substrate": "Si0.25Ge0.75", "face": "001", "method": "VASP. Each layer is strained to the substrate's lattice and relaxed in r²SCAN+rVV10. Its band edges are HSE06's, plus the shift that spin–orbit coupling gives the valence edge in r²SCAN. A superlattice of the two, relaxed in r²SCAN, lines them up. An alloy's conduction edge is the centre of its lowest unfolded valley. Its valence edge comes from the centre of its cell's three top levels, split again by the standard three-band formula, with its parents' calculated splitting under this strain and the cell's own strength of spin–orbit coupling.", "check_against_measurements": {"summary": "Against 19 measured junctions on (001), the barrier for holes missed by 0.10 eV on average, which passed narrowly. Most were measured by only one laboratory each, 17 have pure silicon as one side, and only three differ in tin, by up to 10%. The four barriers for electrons all join silicon to alloys with at most 35% germanium, so those in germanium-rich or tin alloys are unchecked, as are junctions of germanium with its tin alloys, the (110) face and the gaps.", "properties": {"barrier for holes": {"bar": "met", "least_change_taken_as_resolved": "0.2 eV"}, "barrier for electrons": {"bar": "missed, with only four measured junctions against the six needed, though those were 0.05 eV off on average", "least_change_taken_as_resolved": "0.2 eV"}}}, "limits": "The atoms are at rest and the interfaces abrupt. Each layer is taken as coherent and uniform, whether or not it could be grown so. This method's gaps are mostly too small, by up to about 0.3 eV in cubic III–V compounds, 0.5 in cubic II–VI ones and 0.9 in ZnO, so it can close a narrow gap that is really open. Against the centre of the top levels in cells of 256 atoms, in r²SCAN without spin–orbit coupling, an alloy's valence edge was mostly within 0.04 eV, but up to 0.12 too low in alloys of very unlike anions, whose highest, partly localised level lay up to 0.18 above it. The small cell also mixes the valleys, so the conduction edge can lie 0.3 eV above the cell's lowest level, and is then uncertain by about 0.1.", "definition": "A barrier is the step in energy that a carrier meets in passing from the first layer into the second, as the mean of the superlattice's two interfaces. For electrons it is the second layer's conduction edge less the first's, and for holes the first layer's valence edge less the second's.", "barriers_eV": {"HSE06": {"electrons": -0.602, "holes": 0.485}, "HSE06 with spin–orbit coupling": {"electrons": -0.602, "holes": 0.576}}, "alignment_as_calculated": "of type II, with electrons in the second layer and holes in the first, whose edges lie 0.10 eV apart (within the method's error of touching)", "first_layer": {"material": "Ge", "cell": "four atoms", "unstrained_a_by_Vegards_law_A": 5.65, "mean_strain_in_plane_percent": -0.96, "strain_along_growth_axis_percent": 0.76, "mean_tensile_stress_in_plane_GPa": -1.5, "mean_bond_lengths_A": {"Ge–Ge": 2.437}, "band_gap_eV": {"HSE06": 0.8, "HSE06 with spin–orbit coupling": 0.704}, "HSE06_valleys_above_conduction_edge_eV": {"L": [0.0, 0.0, 0.0, 0.0], "Δ": [0.13, 0.13, 0.3], "Γ": [0.17], "X": [0.34, 0.34, 0.48]}, "r2SCAN_splitting_of_top_two_valence_bands_eV": 0.078, "structure_before_relaxing": {"cell_A": [[3.957, 0.0, 0.0], [0.0, 3.957, 0.0], [0.0, 0.0, 5.701]], "symbols": ["Ge", "Ge", "Ge", "Ge"], "positions_A": [[0.0, 0.0, 0.713], [1.978, 0.0, 2.138], [1.978, 1.978, 3.563], [0.0, 1.978, 4.989]]}, "structure_after_relaxing": {"cell_A": [[3.957, 0.0, 0.0], [0.0, 3.957, 0.0], [0.0, 0.0, 5.693]], "symbols": ["Ge", "Ge", "Ge", "Ge"], "positions_A": [[0.0, -0.0, 0.712], [1.978, 0.0, 2.135], [1.978, 1.978, 3.558], [-0.0, 1.978, 4.981]]}}, "second_layer": {"material": "Si0.84375Ge0.15625", "cell": "one special quasirandom structure of 32 atoms", "unstrained_a_by_Vegards_law_A": 5.466, "mean_strain_in_plane_percent": 2.38, "strain_along_growth_axis_percent": -1.98, "mean_tensile_stress_in_plane_GPa": 4.1, "mean_bond_lengths_A": {"Ge–Ge": 2.459, "Si–Ge": 2.413, "Si–Si": 2.379}, "band_gap_eV": {"HSE06": 0.683, "HSE06 with spin–orbit coupling": 0.678}, "HSE06_valleys_above_conduction_edge_eV": {"Δ": [0.4, 0.4, 0.0], "X": [0.47, 0.47, 0.16], "L": [0.93, 0.93, 0.94, 0.94], "Γ": [2.24]}, "splitting_of_top_two_valence_bands_from_its_parents_under_this_strain_eV": 0.278, "small_cells_own_highest_level_above_the_valence_edge_eV": -0.001, "structure_before_relaxing": {"cell_A": [[7.914, 0.0, 0.0], [0.0, 7.914, 0.0], [0.0, 0.0, 10.693]], "symbols": ["Si", "Si", "Si", "Si", "Si", "Si", "Si", "Si", "Si", "Si", "Si", "Ge", "Si", "Si", "Si", "Ge", "Ge", "Si", "Si", "Si", "Si", "Si", "Si", "Si", "Si", "Ge", "Si", "Si", "Si", "Si", "Si", "Ge"], "positions_A": [[0.0, 0.0, 0.668], [1.978, 0.0, 2.005], [1.978, 1.978, 3.342], [0.0, 1.978, 4.678], [0.0, 0.0, 6.015], [1.978, 0.0, 7.352], [1.978, 1.978, 8.688], [0.0, 1.978, 10.025], [0.0, 3.957, 0.668], [1.978, 3.957, 2.005], [1.978, 5.935, 3.342], [0.0, 5.935, 4.678], [0.0, 3.957, 6.015], [1.978, 3.957, 7.352], [1.978, 5.935, 8.688], [0.0, 5.935, 10.025], [3.957, 0.0, 0.668], [5.935, 0.0, 2.005], [5.935, 1.978, 3.342], [3.957, 1.978, 4.678], [3.957, 0.0, 6.015], [5.935, 0.0, 7.352], [5.935, 1.978, 8.688], [3.957, 1.978, 10.025], [3.957, 3.957, 0.668], [5.935, 3.957, 2.005], [5.935, 5.935, 3.342], [3.957, 5.935, 4.678], [3.957, 3.957, 6.015], [5.935, 3.957, 7.352], [5.935, 5.935, 8.688], [3.957, 5.935, 10.025]]}, "structure_after_relaxing": {"cell_A": [[7.914, 0.0, 0.0], [0.0, 7.914, 0.0], [0.0, 0.0, 10.716]], "symbols": ["Si", "Si", "Si", "Si", "Si", "Si", "Si", "Si", "Si", "Si", "Si", "Ge", "Si", "Si", "Si", "Ge", "Ge", "Si", "Si", "Si", "Si", "Si", "Si", "Si", "Si", "Ge", "Si", "Si", "Si", "Si", "Si", "Ge"], "positions_A": [[0.001, 0.026, 0.692], [1.957, 0.011, 2.035], [1.975, 1.981, 3.365], [0.003, 1.978, 4.701], [0.003, 0.028, 6.049], [1.982, 0.011, 7.363], [1.978, 1.98, 8.702], [0.004, 1.976, 10.044], [0.025, 3.932, 0.67], [1.982, 3.945, 2.013], [1.999, 5.933, 3.332], [0.004, 5.936, 4.698], [-0.0, 3.929, 6.042], [1.978, 3.947, 7.356], [1.974, 5.936, 8.655], [0.004, 5.939, 10.041], [3.956, 0.03, 0.686], [5.957, 0.01, 2.036], [5.939, 1.956, 3.386], [3.954, 1.974, 4.694], [3.954, 0.004, 6.028], [5.932, 0.011, 7.364], [5.935, 1.983, 8.709], [3.953, 2.0, 10.021], [3.932, 3.927, 0.663], [5.932, 3.944, 2.014], [5.915, 5.956, 3.352], [3.954, 5.94, 4.691], [3.957, 3.953, 6.021], [5.936, 3.947, 7.357], [5.94, 5.932, 8.662], [3.953, 5.912, 10.017]]}}, "superlattice_before_relaxing": {"cell_A": [[7.914, 0.0, 0.0], [0.0, 7.914, 0.0], [0.0, 0.0, 33.152]], "symbols": ["Ge", "Ge", "Ge", "Ge", "Ge", "Ge", "Ge", "Ge", "Ge", "Ge", "Ge", "Ge", "Ge", "Ge", "Ge", "Ge", "Ge", "Ge", "Ge", "Ge", "Ge", "Ge", "Ge", "Ge", "Ge", "Ge", "Ge", "Ge", "Ge", "Ge", "Ge", "Ge", "Ge", "Ge", "Ge", "Ge", "Ge", "Ge", "Ge", "Ge", "Ge", "Ge", "Ge", "Ge", "Ge", "Ge", "Ge", "Ge", "Si", "Si", "Si", "Si", "Si", "Si", "Si", "Si", "Si", "Si", "Si", "Ge", "Si", "Si", "Si", "Ge", "Ge", "Si", "Si", "Si", "Si", "Si", "Si", "Si", "Si", "Ge", "Si", "Si", "Si", "Si", "Si", "Ge", "Si", "Si", "Si", "Si", "Si", "Si", "Si", "Ge", "Ge", "Si", "Si", "Si", "Si", "Ge", "Si", "Si"], "positions_A": [[0.0, 0.0, 0.712], [1.978, 0.0, 2.135], [1.978, 1.978, 3.558], [0.0, 1.978, 4.981], [0.0, 0.0, 6.404], [1.978, 0.0, 7.828], [1.978, 1.978, 9.251], [0.0, 1.978, 10.674], [0.0, 0.0, 12.097], [1.978, 0.0, 13.52], [1.978, 1.978, 14.944], [0.0, 1.978, 16.367], [0.0, 3.957, 0.712], [1.978, 3.957, 2.135], [1.978, 5.935, 3.558], [0.0, 5.935, 4.981], [0.0, 3.957, 6.404], [1.978, 3.957, 7.828], [1.978, 5.935, 9.251], [0.0, 5.935, 10.674], [0.0, 3.957, 12.097], [1.978, 3.957, 13.52], [1.978, 5.935, 14.944], [0.0, 5.935, 16.367], [3.957, 0.0, 0.712], [5.935, 0.0, 2.135], [5.935, 1.978, 3.558], [3.957, 1.978, 4.981], [3.957, 0.0, 6.404], [5.935, 0.0, 7.828], [5.935, 1.978, 9.251], [3.957, 1.978, 10.674], [3.957, 0.0, 12.097], [5.935, 0.0, 13.52], [5.935, 1.978, 14.944], [3.957, 1.978, 16.367], [3.957, 3.957, 0.712], [5.935, 3.957, 2.135], [5.935, 5.935, 3.558], [3.957, 5.935, 4.981], [3.957, 3.957, 6.404], [5.935, 3.957, 7.828], [5.935, 5.935, 9.251], [3.957, 5.935, 10.674], [3.957, 3.957, 12.097], [5.935, 3.957, 13.52], [5.935, 5.935, 14.944], [3.957, 5.935, 16.367], [0.001, 0.026, 17.77], [1.957, 0.011, 19.113], [1.975, 1.981, 20.443], [0.003, 1.978, 21.779], [0.003, 0.028, 23.128], [1.982, 0.011, 24.441], [1.978, 1.98, 25.781], [0.004, 1.976, 27.122], [0.025, 3.932, 17.748], [1.982, 3.945, 19.091], [1.999, 5.933, 20.41], [0.004, 5.936, 21.776], [7.914, 3.929, 23.12], [1.978, 3.947, 24.434], [1.974, 5.936, 25.733], [0.004, 5.939, 27.12], [3.956, 0.03, 17.764], [5.957, 0.01, 19.114], [5.939, 1.956, 20.464], [3.954, 1.974, 21.772], [3.954, 0.004, 23.106], [5.932, 0.011, 24.442], [5.935, 1.983, 25.787], [3.953, 2.0, 27.1], [3.932, 3.927, 17.741], [5.932, 3.944, 19.092], [5.915, 5.956, 20.431], [3.954, 5.94, 21.769], [3.957, 3.953, 23.099], [5.936, 3.947, 24.435], [5.94, 5.932, 25.74], [3.953, 5.912, 27.096], [0.001, 0.026, 28.486], [1.957, 0.011, 29.829], [1.975, 1.981, 31.159], [0.003, 1.978, 32.495], [0.025, 3.932, 28.464], [1.982, 3.945, 29.807], [1.999, 5.933, 31.126], [0.004, 5.936, 32.492], [3.956, 0.03, 28.48], [5.957, 0.01, 29.83], [5.939, 1.956, 31.18], [3.954, 1.974, 32.488], [3.932, 3.927, 28.457], [5.932, 3.944, 29.808], [5.915, 5.956, 31.147], [3.954, 5.94, 32.485]]}, "superlattice_after_relaxing": {"cell_A": [[7.914, 0.0, 0.0], [0.0, 7.914, 0.0], [0.0, 0.0, 33.152]], "symbols": ["Ge", "Ge", "Ge", "Ge", "Ge", "Ge", "Ge", "Ge", "Ge", "Ge", "Ge", "Ge", "Ge", "Ge", "Ge", "Ge", "Ge", "Ge", "Ge", "Ge", "Ge", "Ge", "Ge", "Ge", "Ge", "Ge", "Ge", "Ge", "Ge", "Ge", "Ge", "Ge", "Ge", "Ge", "Ge", "Ge", "Ge", "Ge", "Ge", "Ge", "Ge", "Ge", "Ge", "Ge", "Ge", "Ge", "Ge", "Ge", "Si", "Si", "Si", "Si", "Si", "Si", "Si", "Si", "Si", "Si", "Si", "Ge", "Si", "Si", "Si", "Ge", "Ge", "Si", "Si", "Si", "Si", "Si", "Si", "Si", "Si", "Ge", "Si", "Si", "Si", "Si", "Si", "Ge", "Si", "Si", "Si", "Si", "Si", "Si", "Si", "Ge", "Ge", "Si", "Si", "Si", "Si", "Ge", "Si", "Si"], "positions_A": [[0.006, 0.023, 0.722], [1.984, 0.002, 2.141], [1.984, 1.98, 3.561], [-0.0, 1.979, 4.979], [-0.0, -0.0, 6.404], [1.978, 0.0, 7.83], [1.979, 1.978, 9.254], [-0.001, 1.978, 10.677], [-0.002, 0.0, 12.102], [1.976, -0.002, 13.523], [1.971, 1.977, 14.943], [0.004, 1.975, 16.393], [0.0, 3.934, 0.722], [1.986, 3.954, 2.134], [1.98, 5.934, 3.557], [-0.0, 5.935, 4.978], [-0.001, 3.957, 6.405], [1.978, 3.957, 7.83], [1.979, 5.936, 9.255], [-0.001, 5.937, 10.677], [-0.0, 3.957, 12.098], [1.973, 3.959, 13.525], [1.973, 5.937, 14.949], [0.004, 5.938, 16.393], [3.951, -0.002, 0.696], [5.93, 0.002, 2.132], [5.93, 1.978, 3.558], [3.957, 1.979, 4.987], [3.957, -0.001, 6.407], [5.936, -0.0, 7.83], [5.935, 1.979, 9.253], [3.958, 1.979, 10.679], [3.958, 0.001, 12.105], [5.937, -0.002, 13.533], [5.943, 1.983, 14.952], [3.952, 2.0, 16.359], [3.957, 3.959, 0.688], [5.928, 3.955, 2.133], [5.934, 5.936, 3.554], [3.957, 5.935, 4.982], [3.957, 3.958, 6.408], [5.936, 3.957, 7.83], [5.935, 5.936, 9.253], [3.958, 5.936, 10.68], [3.957, 3.957, 12.106], [5.94, 3.959, 13.526], [5.941, 5.932, 14.959], [3.952, 5.915, 16.37], [0.001, 0.001, 17.778], [1.956, 0.003, 19.118], [1.975, 1.981, 20.44], [0.003, 1.978, 21.776], [0.004, 0.03, 23.127], [1.982, 0.011, 24.438], [1.979, 1.979, 25.777], [0.004, 1.976, 27.117], [0.025, 3.956, 17.754], [1.982, 3.952, 19.093], [2.0, 5.932, 20.42], [0.004, 5.936, 21.782], [7.914, 3.927, 23.12], [1.978, 3.946, 24.431], [1.974, 5.936, 25.729], [0.004, 5.939, 27.115], [3.956, 0.007, 17.771], [5.958, 0.003, 19.119], [5.939, 1.957, 20.461], [3.954, 1.974, 21.77], [3.953, 0.006, 23.105], [5.932, 0.011, 24.439], [5.936, 1.983, 25.783], [3.953, 2.0, 27.094], [3.931, 3.951, 17.745], [5.931, 3.952, 19.094], [5.915, 5.955, 20.44], [3.954, 5.94, 21.774], [3.957, 3.952, 23.098], [5.936, 3.947, 24.432], [5.941, 5.932, 25.735], [3.953, 5.912, 27.09], [0.001, 0.026, 28.48], [1.957, 0.012, 29.822], [1.975, 1.981, 31.155], [0.004, 1.979, 32.486], [0.024, 3.931, 28.458], [1.981, 3.943, 29.799], [2.002, 5.932, 31.113], [0.004, 5.934, 32.469], [3.957, 0.03, 28.473], [5.957, 0.012, 29.824], [5.939, 1.956, 31.177], [3.953, 1.973, 32.477], [3.932, 3.927, 28.451], [5.932, 3.942, 29.8], [5.913, 5.955, 31.135], [3.953, 5.94, 32.463]]}, "run_times": ["r²SCAN+rVV10 relaxation of a strained layer in VASP, 2 runs (4 to 32 atoms): 183 to 767 s each on 16 vCPUs (AMD EPYC, Intel Xeon).", "r²SCAN and HSE06 levels of a strained layer in VASP, 2 runs (4 to 32 atoms): 183 to 638 s each on 16 vCPUs (AMD EPYC, Intel Xeon).", "r²SCAN levels of a strained layer, without and with spin–orbit coupling, in VASP, 2 runs (4 to 32 atoms): 90 to 432 s each on 16 vCPUs (AMD EPYC).", "r²SCAN relaxation of the superlattice in VASP (96 atoms): 1,117 s on 60 vCPUs (AMD EPYC)."]}